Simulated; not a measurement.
{"property": "core-level binding energies and their shifts (XPS)", "surface": "amorphous Al₂O₃ with 7.2 OH per nm²", "species": "SnCl4 (tin tetrachloride), adsorbed whole. Its Sn is bonded to 1 O of the surface.", "structure_from": "r²SCAN+rVV10 in our DFT code relaxed it, after a search with a learned potential. It's the lowest structure found in which the adsorbate stays whole, and its reactions, which may lead lower, weren't searched for. In that functional it lies at -1.61 eV from the clean slab and the free adsorbate.", "series": ["Core levels after adsorption of the compounds MCl4 on amorphous Al₂O₃ with 7.2 OH per nm², changing the central atom M", "Core levels after adsorption of SnCl4 on hydroxylated amorphous oxides, changing the oxide"], "slab": "The slab was cut from a glass that the learned potential PET-MAD-S 1.6 quenched from the melt, and that r²SCAN+rVV10 relaxed to zero stress. Its lower part is held, and carries three split water molecules. That potential placed the water, and annealed the slab, and r²SCAN+rVV10 then chose among several forms. Here its cell has 36 Al, 61 O, 14 H, Sn and 4 Cl in all, on 1.11 nm², which makes 0.90 of the added species per nm². This is one patch of 1.1 nm² of one glass, whose sites differ from each other and from other patches'. The clean face is metastable, as a rearranged form of a slab of 111 atoms lies about 1.0 eV lower in r²SCAN+rVV10.", "definition": "A binding energy is the energy that takes one electron out of that atom's core shell, with the other electrons relaxed and the nuclei held, as in the main line of an X-ray photoelectron spectrum (XPS). It counts from the clean face's vacuum level, with the substrate's own lines held where they are on the clean face, as spectra are aligned in practice. A measured spectrum counts from the sample's Fermi level, and so lies several eV lower, so it's the distances between the lines here, the substrate's included, that compare with one. A shift is this line less the other, so that a positive one is a higher binding energy. Its initial-state part is the change in the depth of the shell's Kohn–Sham level without a hole, and its final-state part is the rest, which is negative where the hole is better screened. Satellites, multiplets and vibrations are left out.", "method": "Plane-wave PAW DFT in VASP 6.6.1, in r²SCAN, HSE06 and PBEsol, all on that one structure, with a cutoff of 450 eV, real-space projectors, Gaussian smearing of 0.05 eV, the Γ point, and the Coulomb kernel cut off across the vacuum. The PAW files are Al_GW, O, H, Sn_d and Cl_GW. Each energy is the difference of two self-consistent total energies, with and without the hole (ΔSCF). The hole is spherical and has no spin, and the rest of the core is frozen. The runs have no spin. The electron leaves the slab. Our own classical correction turns the thin slab, with a hole in every cell, into a thick solid with one hole. It treats the hole as a charge in a layered dielectric (after Komsa and Pasquarello, Phys. Rev. Lett. 110, 095505, 2013), whose permittivity is the slab's own answer to a field in r²SCAN. With a hole the bands' fillings are held, with few or no empty bands, so VASP's warnings of too few bands and of their order are expected. The energy is minimised until a step gains under 3 meV, or for at most 16 steps (twice, if those still gain over 30), in PBEsol from the ground state's orbitals, and then in each other functional from the last one's. That aims at the state which grows out of the ground state, though where the hole pulls an empty level down, electrons can drift into it. Charges are Bader's, from critic2, and count the hole's own. They're only a rough guide to a shift, since a hole makes its atom's basin swell, and the border between two atoms of one element moves easily. So a species' gain of Bader electrons overstates what the hole draws from the slab, most of all where its atom is bonded to the surface. A bond here is a distance within about 0.4 Å of the sum of two covalent radii.", "scale": "The calculation gives only differences, so each functional is made to match one measured line of each element, which no shift depends on: Sn 3d5/2 at 484.9 eV from the Fermi level in white tin (as given by the X-Ray Data Booklet), with HSE06 made to match r²SCAN on SnMe4 gas instead; Cl 2p3/2 at 207.39 eV in HCl gas (as given by Beach, 1985); O 1s at 539.9 eV in H2O gas (as given by Ozaki et al., 2016); Al 2p3/2 at 72.7 eV from the Fermi level in aluminium (as given by Preobrajenski et al., 2021), with HSE06 made to match r²SCAN on AlCl3 gas instead. ", "known_errors": "Our lab check was on OH, water and small molecules on oxides, half of them on TiO₂. r²SCAN missed 14 measured shifts between two lines of one element in one sample by 0.30 eV on average, or 11% of their mean size (HSE06 by 0.31 eV and PBEsol by 0.29 eV), and by 1.1 at most, and had the right sign in 14 of the 14 of 0.2 eV or more. It missed 4 distances between lines of unlike elements by 0.34 eV on average, or 0.16% (HSE06 by 0.26 eV and PBEsol by 0.53 eV), and by 0.5 at most. That met our own marks. It had no case like this one, with such a species on this sort of substrate, so these values' errors may be larger. The scale of Sn and Al is set in a metallic crystal, and carries over to other materials less well. On such scales r²SCAN's binding energies of gases were off from measurements by -0.1 to +0.1 eV for Sn, -1.2 to -0.3 eV for Ti, -1.1 to -0.3 eV for Cr, +0.3 to +0.4 eV for Fe and +0.2 to +0.9 eV for Co (at most 0.3%), and no other element was tested. A distance between such a line and another element's has that error too, and shifts between like compounds should be surer. On the molecules by which we chose the PAW files, r²SCAN's shifts differed on average from those of all-electron PySCF, whose whole core relaxes, by 0.03 eV for Sn (1%; 5 molecules; 0.17 eV in the final-state part alone), 0.09 eV for Cl (3%; 7 molecules; 0.03 eV in the final-state part alone), 0.03 eV for O (2%; 8 molecules; 0.05 eV in the final-state part alone) and 0.15 eV for Al (6%; 6 molecules; 0.09 eV in the final-state part alone). In tests on a few insulators and semiconductors, a line moved by 0.03 eV on average and 0.16 at most with the holes twice as far apart, at the same coverage (21 holes, in PBEsol); by 0.03 eV on average and 0.10 at most with a thicker slab (9 holes, in PBEsol); by 0.01 eV on average and 0.08 at most with a finer k-mesh (15 holes, in PBEsol); by 0.03 eV on average and 0.13 at most with a cutoff of 600 eV and exact projectors (9 holes, in r²SCAN). Between our thin slabs of one compound, the distance of the substrate's own lines from each other varies by up to about 0.4 eV (0.7 in SrTiO₃). No shift of a surface species from a free molecule was checked against measurements, and such a one also has the error of the face's vacuum level. The lines are for this coverage, and include the field of the species in the other cells. In three PBEsol tests outside metals, a quarter of the coverage moved a line by 0.14 to 0.37 eV, or 14 to 27% of the species' change to the vacuum level. A line also depends on its structure: bonds 0.02 Å shorter moved one molecule's Hf 4f by 0.22 eV.", "substrate": {"about": "Its own lines are of a hole on one atom near the clean slab's middle, which is only 5 Å under its outermost atoms, moved by their initial-state shifts to the mean of that element's atoms there.", "binding_energy_eV": {"Al 2p3/2": {"r²SCAN": 79.2, "HSE06": 79.16, "PBEsol": 78.93}, "O 1s": {"r²SCAN": 536.03, "HSE06": 535.99, "PBEsol": 536.04}}, "standard_deviation_of_those_atoms'_levels_in_r²SCAN_eV": {"Al": 0.38, "O": 0.44}, "electronic_permittivity_in_the_slab's_middle_in_r²SCAN": 2.8, "change_of_the_vacuum_level_from_the_clean_face's_in_r²SCAN_eV": 1.04}, "lines": [{"line": "Sn 3d5/2", "atom": "Sn1", "which_is": "Sn in SnCl4, bonded to 4 Cl, and to O of the surface", "atoms_like_it_with_itself": 1, "bond_lengths_ang": {"Cl": [2.34, 2.37, 2.39, 2.39], "surface O": [2.2]}, "height_over_the_clean_face's_outermost_heavy_atom_ang": 0.1, "binding_energy_eV": {"r²SCAN": 492.62, "HSE06": 492.73, "PBEsol": 492.27}, "shifts": [{"from": "free SnCl4's Sn bonded to 4 Cl", "eV": {"r²SCAN": -2.37, "HSE06": -2.33, "PBEsol": -2.45}, "initial-state_part_in_r²SCAN_eV": -1.37, "final-state_part_in_r²SCAN_eV": -1.0}], "in_r²SCAN": {"bader_charge_without_and_with_the_hole_e": [2.2, 2.36], "species'_gain_of_bader_electrons_with_the_hole": 0.25, "correction_for_the_hole's_images_already_included_eV": 2.98}}, {"line": "Cl 2p3/2", "atom": "Cl2", "which_is": "Cl in SnCl4, bonded to Sn", "atoms_like_it_with_itself": 2, "bond_lengths_ang": {"Sn": [2.34]}, "height_over_the_clean_face's_outermost_heavy_atom_ang": 2.3, "binding_energy_eV": {"r²SCAN": 203.43, "HSE06": 203.44, "PBEsol": 203.42}, "shifts": [{"from": "free SnCl4's Cl bonded to Sn", "eV": {"r²SCAN": -2.84, "HSE06": -2.84, "PBEsol": -2.84}, "initial-state_part_in_r²SCAN_eV": -2.04, "final-state_part_in_r²SCAN_eV": -0.8}], "in_r²SCAN": {"bader_charge_without_and_with_the_hole_e": [-0.57, 0.12], "species'_gain_of_bader_electrons_with_the_hole": 0.14, "range_of_the_like_atoms'_initial-state_shifts_from_this_one_eV": [0.0, 0.28], "correction_for_the_hole's_images_already_included_eV": 3.19}}, {"line": "Cl 2p3/2", "atom": "Cl3", "which_is": "Cl in SnCl4, bonded to Sn", "atoms_like_it_with_itself": 2, "bond_lengths_ang": {"Sn": [2.39]}, "height_over_the_clean_face's_outermost_heavy_atom_ang": 0.2, "binding_energy_eV": {"r²SCAN": 203.88, "HSE06": 203.88, "PBEsol": 203.85}, "shifts": [{"from": "free SnCl4's Cl bonded to Sn", "eV": {"r²SCAN": -2.4, "HSE06": -2.41, "PBEsol": -2.42}, "initial-state_part_in_r²SCAN_eV": -1.4, "final-state_part_in_r²SCAN_eV": -1.0}], "in_r²SCAN": {"bader_charge_without_and_with_the_hole_e": [-0.6, 0.06], "species'_gain_of_bader_electrons_with_the_hole": 0.17, "correction_for_the_hole's_images_already_included_eV": 2.98}}, {"line": "O 1s", "atom": "O4", "which_is": "surface O bonded to H and Al, and to Sn of the species", "atoms_like_it_with_itself": 1, "bond_lengths_ang": {"H": [0.97], "Al": [1.81], "species Sn": [2.2]}, "height_over_the_clean_face's_outermost_heavy_atom_ang": -0.2, "binding_energy_eV": {"r²SCAN": 537.52, "HSE06": 537.49, "PBEsol": 537.42}, "shifts": [{"from": "the substrate's own line", "eV": {"r²SCAN": 1.49, "HSE06": 1.5, "PBEsol": 1.38}, "initial-state_part_in_r²SCAN_eV": 1.13, "final-state_part_in_r²SCAN_eV": 0.36}], "in_r²SCAN": {"bader_charge_without_and_with_the_hole_e": [-1.41, -0.89], "correction_for_the_hole's_images_already_included_eV": 2.93}}], "agreement_of_the_functionals": {"shifts_whose_sign_they_agree_on": 4, "shifts_whose_sign_they_disagree_on": 0, "their_mean_span": "0.06 eV, or 3% of the shifts' mean size"}, "clean_face's_top_atoms'_binding_energies_in_r²SCAN_eV": ["O bonded to H and 2 Al, 1.3 Å deep: 537.32", "O bonded to H and 2 Al, 2.4 Å deep: 537.54", "O bonded to H and Al, 0.0 Å deep: 536.31", "O bonded to H and Al, 0.5 Å deep: 537.19", "O bonded to H and 3 Al, 2.9 Å deep: 537.35", "O bonded to 3 Al, 2.8 Å deep: 535.97", "O bonded to 3 Al, 2.8 Å deep: 536.76", "O bonded to 2 Al, 2.5 Å deep: 535.84"], "structure": {"about": "In Å, with z along the outward normal. The atoms with lines are numbered, and the rest of the species and the slab's nearest atoms follow.", "cell_ang": [[10.363, 0.0, 0.0], [-0.074, 10.699, 0.0], [0.0, 0.0, 24.0]], "atoms": ["Sn1 0.00 0.00 0.00", "Cl2 -0.36 -0.49 2.26", "Cl3 -0.37 2.36 0.09", "O4 -2.17 -0.06 -0.32", "Cl 2.38 0.11 0.11", "Cl -0.15 -2.18 -0.92", "H -2.44 0.83 -0.05", "Al -3.37 -0.59 -1.57", "O 0.36 0.56 -2.41", "H 0.87 4.68 -0.10", "H -1.08 0.11 -2.76", "H 1.77 6.84 -1.51", "O -3.96 1.00 -2.04", "H -5.59 -1.23 -0.37", "O -1.98 -0.23 -3.10", "O -4.81 -1.54 -0.84", "O 1.77 6.76 -2.48", "Al 0.03 2.21 -2.97", "O -3.12 -2.22 -2.37", "Al -1.79 -1.97 -3.64", "H -1.30 5.09 -1.27", "O 0.08 -1.70 -4.07", "O -1.71 2.33 -2.87", "O 1.29 3.41 -2.51", "O 0.82 5.44 -0.69", "Al 1.26 -0.59 -3.45", "O -6.53 1.59 -2.47", "O 2.87 -1.24 -2.87", "O -1.25 -3.64 -3.83", "O -1.21 4.85 -2.20"]}, "run_times": ["the ground state of a slab in VASP, in PBEsol and then r²SCAN and then HSE06, with its answer to a field (116 atoms): 967 s on 16 vCPUs (AMD EPYC).", "a core hole of a slab in VASP, in PBEsol and then r²SCAN and then HSE06, 4 runs (116 atoms): 451 to 720 s each on 16 vCPUs (AMD EPYC, Intel Xeon)."]}